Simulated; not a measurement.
{"formula": "Sc9HfIn2", "space_group": "P4/mmm", "property": "magnetic ground state among collinear orders", "method": {"name": "r²SCAN", "program": "dft", "known_error": "On metals with no moment on V to Ni or in an f shell in our tests, it told rightly whether a magnet has a net moment or is an antiferromagnet in 4 of 7, gave moments to 7 of 18 that have no magnetic order, and made weak magnets' moments several times too large. Its competing phases and elements may have used any of our builds. Put on one zero, their energies agreed within 0.13 meV per atom in nine of ten, but about one magnetic run in fifty ended in another state."}, "notes": ["The moments are spins alone, and a site's is that within a sphere whose radius is about 0.4 of its atom's shortest bond.", "A label such as Sc1 counts that element's sites, in the structure's order.", "The values with spin–orbit coupling rest on a further run, with no atom moved and the spins started along c. All the others leave it out.", "The polarisation is averaged over about 0.1 eV.", "r²SCAN can give a metal moments that are too large, or that the real one lacks, and can choose the wrong order."], "caution": "Some of these results are doubtful; see the notes after them.", "values": {"magnetic_order": "ferromagnetic", "kind_of_order_is_decided_in_this_method": true, "net_moment_μB_per_formula_unit": 3.75, "magnetisation_T": 0.15, "site_moments_μB": {"Sc1": -0.19, "Sc2": 0.48, "Sc3": 0.48, "Sc4": 0.2, "Hf": 0.17, "In": -0.06}, "spin_polarisation_at_fermi_level_percent": 19, "with_spin_orbit": {"sizes_of_spin_moments_μB": {"Sc": {"from": 0.18, "to": 0.48}, "Hf": 0.17}, "net_spin_moment_μB_per_formula_unit": 3.75}, "without_it_on_the_same_k_points": {"sizes_of_spin_moments_μB": {"Sc": {"from": 0.19, "to": 0.48}, "Hf": 0.19}, "net_spin_moment_μB_per_formula_unit": 3.83}, "list_of_orders": [{"order": "parallel spins", "energy_meV_per_magnetic_atom": 0}, {"order": "spins opposed in none of the Sc4–Sc4 pairs at 3.21 Å, all of the Sc3–Sc3 pairs at 4.42 Å and 1/5 of the Sc4–Sc4 pairs at 4.55 Å (0.4 μB on only 2/3 of the Sc and no moment on Hf)", "energy_meV_per_magnetic_atom": 8.7}, {"order": "parallel spins (0.2 to 0.5 μB on only 7/9 of the Sc and no moment on Hf)", "energy_meV_per_magnetic_atom": 23}, {"order": "spins opposed in all of the Sc2–Sc3 pairs at 3.17 Å, all of the Sc1–Sc4 pairs at 3.21 Å, none of the Sc4–Sc4 pairs at 3.21 Å, none of the Sc3–Sc3 pairs at 4.42 Å, none of the Sc4–Sc4 pairs at 4.55 Å and all of the Sc2–Sc4 pairs at 4.55 Å (0.2 μB on only 2/9 of the Sc)", "energy_meV_per_magnetic_atom": 53}]}, "structure": {"cell": {"a": 4.545, "c": 13.637}, "sites": [["Sc", "1a", 0, 0, 0], ["Sc", "2e", 0, 0.5, 0.5], ["Sc", "2g", 0, 0, 0.3381], ["Sc", "4i", 0, 0.5, 0.1666], ["Hf", "1c", 0.5, 0.5, 0], ["In", "2h", 0.5, 0.5, 0.3347]], "relaxed_in": "r²SCAN", "starting_structure": "a calculated one from the Alexandria database"}, "ground_state": {"method": "r²SCAN", "program": "dft", "energy_above_hull_meV_per_atom": 52}, "notes_on_the_results": {"notes": ["By their coarse meshes of k-points, the list's energies can be several meV off.", "This is the lowest state found from 85 collinear starts. The list's distances and energies, per magnetic atom, are from rougher runs with fewer k-points, on the structure relaxed from parallel spins. With the full k-points, and relaxed only where that promised a gain, the best other state lies 8.8 meV per magnetic atom higher. The list leaves out further states, from +23 up. The atoms that count as magnetic here are 4/9 of the Sc."]}}